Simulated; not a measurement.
{"formula": "SrCu2F8", "space_group": "I422", "property": "orbital make-up of the electronic states", "method": {"name": "r²SCAN, with Löwdin's projections of the states", "program": "our DFT code", "known_error": "In our tests on 61 crystals, our DFT code and VASP agreed within 0.05 eV on a centre and 1 point on a share nine times in ten, but another choice of orbitals often changes a share by 10 to 60% of itself, and typically moves a centre by 0.1 eV, or by 0.3 for an early metal's d and 0.7 for a metal's p."}, "notes": ["Our DFT code projects the states on free atoms' orbitals, made orthogonal by Löwdin's method, and our own script averages over energy, so counts and shares are approximate.", "A shell's centre is the mean energy of the middle 80% of its filled states, over all its element's atoms, and its marks are the means around their 10% and 90% points. Its count includes its share of the bonds, so a formally empty shell has one too.", "What a shell has below the lowest energy that is counted, as in the 2s bands of N, O and F, is left out, so its count can be short.", "Energies are from the valence-band top, and states are counted down to −12 eV. A shell may have gaps between its marks, so its centre is a mean and needn't be a level. Weight in a distant band can pull a mark far out, and the centre too.", "The shares of the highest filled and the lowest empty state are means over any states that are degenerate with them. Those within 0.3 eV can differ, since a flatter band nearby can outweigh that state.", "The rest of the states lies in shells that aren't named, such as most elements' outer s, or in no orbital, as between the atoms. Most metals' empty p shells aren't projected on, so their neighbours' counts and shares take in part of that weight.", "The empty d shell of Sr is projected on for the shares, and not for the counts.", "The d shell of Sr is wide enough to take in part of the neighbours' states, so its weight in the filled states can be too high.", "The remaining notes are on the crystal's structure and ground state.", "In our tests on oxides and fluorides of Cu or Ag that is beyond divalent, the gap in r²SCAN was typically 45 to 65% narrower than HSE06's, which may itself be too wide."], "caution": "The crystal's structure or ground state is in some doubt; see the notes after the results.", "values": {"filled_shells": {"Cu 3d": {"electrons_per_atom": 8.8, "centre_eV": -2.07, "lower_mark_eV": -4.7, "upper_mark_eV": -0.2}, "F 2p": {"electrons_per_atom": 5.6, "centre_eV": -2.02, "lower_mark_eV": -4.3, "upper_mark_eV": -0.4}}, "shares_within_0.3_eV_of_the_valence_band_top_percent": {"F 2p": 52, "Cu 3d": 46, "the rest": 2}, "shares_within_0.3_eV_of_the_conduction_band_bottom_percent": {"F 2p": 49, "Cu 3d": 47, "Sr 4d": 1, "the rest": 3}, "shares_of_the_highest_filled_state_percent": {"F 2p": 62, "Cu 3d": 37, "the rest": 1}, "shares_of_the_lowest_empty_state_percent": {"Cu 3d": 47, "F 2p": 47, "Sr 4d": 2, "the rest": 4}}, "structure": {"cell": {"a": 5.426, "c": 10.891}, "sites": [["Sr", "2a", 0, 0, 0], ["Cu", "4d", 0, 0.5, 0.25], ["F", "16k", 0.1596, 0.3334, 0.8626]], "relaxed_in": "r²SCAN", "starting_structure": "a calculated one, made by putting other elements into a structure from the Materials Project or the Crystallography Open Database and relaxing it with the learned potential PET-OMat"}, "ground_state": {"method": "r²SCAN", "program": "our DFT code", "energy_above_hull_meV_per_atom": 61, "magnetic_order": "none"}, "notes_on_the_results": {"notes": ["The remaining notes are on the crystal's structure and ground state.", "Another structure of this formula, one from Alexandria in space group C2, lies 7 meV per atom below the crystal."]}, "run_times": {"this_property": ["Our DFT code, r²SCAN single point with density of states, 2 runs (11 atoms, 5×5×5 k-mesh, 12×12×12 k-mesh for the density of states): 18 to 30 s each on 16 vCPUs.", "Of these, the runs added for the analysis of the shells (methods run: r²SCAN) used 8.0 vCPU-minutes.", "Of these, the runs added for the analysis of the band edges (methods run: r²SCAN) used 4.8 vCPU-minutes.", "A calculation may also rest on runs that weren't added for it."]}}